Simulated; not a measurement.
{"formula": "Co3O4", "space_group": "Fd-3m", "property": "the optical frequencies, with the atoms that move in each", "method": {"name": "lattice dynamics at Γ, starting from the crystal as relaxed in HSE06+D3", "program": "our DFT code", "run_in": "HSE06+D3", "as_run": ["Our DFT code calculated the vibrations at Γ by perturbation theory in HSE06+D3, for the relaxed crystal, in its magnetic order and averaged over that order's domains. The force constants come from a coarser k-mesh than usual, on which soft polar vibrations come out too soft."], "in_general": "The harmonic frequencies at the zone centre of the primitive cell are calculated in the ground state's own method and magnetic order, for a metal or an insulator. They leave out the longitudinal shift, anharmonicity and the rest of the zone, so they can't show that a crystal is stable. Against 15 or more crystals' measurements, r²SCAN's and HSE06's highest frequency was typically 2 or 3% off, more if soft. Our DFT code gives the force constants, or VASP the forces on displaced atoms, from which our own scripts take them. The scripts impose the crystal's symmetry and the acoustic sum rule, and find the modes."}, "caution": "Some of these results are doubtful; see the notes after them.", "values": {"lowest_optical_vibration_at_Γ_in_cm⁻¹": 209, "highest_vibration_at_Γ_without_the_longitudinal_shift_in_cm⁻¹": 756}, "structure": {"origin_choice": 2, "cell": {"a": 8.008}, "sites": [["Co", "8a", 0.125, 0.125, 0.125], ["Co", "16d", 0.5, 0.5, 0.5], ["O", "32e", 0.2642, 0.2642, 0.2642]], "relaxed_in": "HSE06+D3", "starting_structure": "a measured one from the Crystallography Open Database"}, "notes_on_the_results": {"notes": ["Our DFT code calculated the vibrations at Γ by perturbation theory in HSE06+D3, for the relaxed crystal, in its magnetic order and averaged over that order's domains. The force constants come from a coarser k-mesh than usual, on which soft polar vibrations come out too soft.", "Optical vibrations at Γ in cm⁻¹, each with the element that has the largest share of its kinetic energy: 209 (×3, 93% Co), 231 (×3, 88% Co), 254 (×3, 76% Co), 386 (×2, 97% Co), 417 (×3, 93% Co), 496 (×3, 100% O), 502 (100% Co), 531 (×2, 100% O), 551 (×2, 97% O), 554 (×3, 76% O), 571 (×3, 96% O), 589 (×3, 71% O), 669 (×3, 97% O), 703 (×3, 84% O), 727 (100% O), 756 (100% O). In a polar crystal these are the transverse frequencies.", "Each element's frequency in cm⁻¹, if one of its atoms moved in every primitive cell, all in step, with the other atoms held, as a root mean square over sites and directions: Co 357 and O 578. The root mean square of all the frequencies at Γ, with the three acoustic ones as zero, is 496 cm⁻¹."], "on_the_method": {"caveats": ["D3's coefficients change steeply with this crystal's size, which may have given it a false cell, energy, modulus or magnetic order."]}}, "run_times": {"this_calculation": ["Our DFT code, HSE06+D3 DFPT Γ-point phonons with their ground state (28 atoms, 16 k-points, spin-polarised): 1.8 h on 32 vCPUs (Intel Xeon)."]}}